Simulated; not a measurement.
{"formula": "La2Ni4ZnAs3", "space_group": "P-4m2", "property": "orbital make-up of the electronic states", "method": {"name": "r²SCAN, with Löwdin's projections of the states", "program": "our DFT code", "known_error": "In our tests on 61 crystals, our DFT code and VASP agreed within 0.05 eV on a centre and 1 point on a share nine times in ten, but another choice of orbitals often changes a share by 10 to 60% of itself, and typically moves a centre by 0.1 eV, or by 0.3 for an early metal's d and 0.7 for a metal's p."}, "notes": ["Our DFT code projects the states on free atoms' orbitals, made orthogonal by Löwdin's method, and our own script averages over energy, so counts and shares are approximate.", "A shell's centre is the mean energy of the middle 80% of its filled states, over all its element's atoms, and its marks are the means around their 10% and 90% points. Its count includes its share of the bonds, so a formally empty shell has one too.", "In our tests against measurement (in arXiv:1505.05245 and arXiv:2007.11150), r²SCAN put the d states of Zn and Cd 1.6 to 3.2 eV too high.", "Energies are from the Fermi level, and states are counted down to −12 eV, or −17 for La 5d, Zn 3d, As 4s and As 4p. A shell may have gaps between its marks, so its centre is a mean and needn't be a level. Weight in a distant band can pull a mark far out, and the centre too.", "Densities of states are of both spins, and are converged to about 5%, except beside narrow peaks and in dips. Those at the Fermi level are averaged over about 0.1 eV, so beside a steep edge they take in its tail.", "The rest of the states lies in shells that aren't named, such as most elements' outer s, or in no orbital, as between the atoms. Most metals' empty p shells aren't projected on, so their neighbours' counts and shares take in part of that weight.", "The d shell of La is wide enough to take in part of the neighbours' states, so its weight in the filled states and at the Fermi level can be too high.", "The f shell of La is empty in the free atom, so its count is mixed in from other states, and its weight in the filled states and at the Fermi level depends much on the projection."], "values": {"filled_shells": {"La 5d": {"electrons_per_atom": 2.4, "centre_eV": -2.92, "lower_mark_eV": null, "upper_mark_eV": -0.4}, "La 4f": {"electrons_per_atom": 0.2, "centre_eV": -1.99, "lower_mark_eV": -5.1, "upper_mark_eV": -0.3}, "Ni 3d": {"electrons_per_atom": 8.9, "centre_eV": -1.91, "lower_mark_eV": -3.6, "upper_mark_eV": -0.8}, "Zn 3d": {"electrons_per_atom": 10.0, "centre_eV": -7.6, "lower_mark_eV": -7.7, "upper_mark_eV": -7.3}, "As 4s": {"electrons_per_atom": 1.5, "centre_eV": -11.76, "lower_mark_eV": -12.3, "upper_mark_eV": -8.5}, "As 4p": {"electrons_per_atom": 3.8, "centre_eV": -4.04, "lower_mark_eV": -6.0, "upper_mark_eV": -1.3}}, "states_at_the_fermi_level_per_eV_per_atom": 0.56, "mean_states_per_eV_per_atom_in_ranges_from_the_fermi_level": {"−1.5 to 0 eV": 0.89, "−0.3 to 0 eV": 0.65, "0 to 0.3 eV": 0.49, "0 to 1.5 eV": 0.35}, "shares_at_the_fermi_level_percent": {"Ni 3d": 40, "La 5d": 24, "As 4p": 16, "La 4f": 4, "As 4s": 1, "the rest": 15}, "states_at_the_fermi_level_per_eV_per_atom_of_its_element": {"La 5d": 0.66, "La 4f": 0.1, "Ni 3d": 0.56, "Zn 3d": 0.013, "As 4s": 0.021, "As 4p": 0.3}}, "structure": {"cell": {"a": 4.176, "c": 9.645}, "sites": [["La", "2g", 0, 0.5, 0.244], ["Ni", "1a", 0, 0, 0], ["Ni", "1b", 0.5, 0.5, 0], ["Ni", "2g", 0, 0.5, 0.6228], ["Zn", "1c", 0.5, 0.5, 0.5], ["As", "1d", 0, 0, 0.5], ["As", "2g", 0, 0.5, 0.8711]], "relaxed_in": "r²SCAN", "starting_structure": "a calculated one from the Alexandria database"}, "ground_state": {"method": "r²SCAN", "program": "our DFT code", "energy_above_hull_meV_per_atom": 46, "magnetic_order": "none"}, "notes_on_the_results": {"notes": ["Part of La 5d lies far down, among the s bands, which pull its lower mark down to −8.8 eV, so that isn't given as a value.", "Within 1.5 eV of the Fermi level the density of states, per eV and atom and averaged over about 0.1 eV, is highest (1.93) at the lower end of that range. Within 1.5 eV of the Fermi level it is lowest (0.19) at +1.45 eV."]}, "run_times": {"this_property": ["Our DFT code, r²SCAN single point with density of states (10 atoms, 324 k-points, 1,792-point k-mesh for the density of states): 30 s on 16 vCPUs (AMD EPYC)."]}}